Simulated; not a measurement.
{"formula": "Th3AuC", "space_group": "Cmcm", "property": "orbital make-up of the electronic states", "method": {"name": "r²SCAN, with Löwdin's projections of the states", "program": "our DFT code", "known_error": "In our tests on 61 crystals, our DFT code and VASP agreed within 0.05 eV on a centre and 1 point on a share nine times in ten, but another choice of orbitals often changes a share by 10 to 60% of itself, and typically moves a centre by 0.1 eV, or by 0.3 for an early metal's d and 0.7 for a metal's p."}, "notes": ["Our DFT code projects the states on free atoms' orbitals, made orthogonal by Löwdin's method, and our own script averages over energy, so counts and shares are approximate.", "A shell's centre is the mean energy of the middle 80% of its filled states, over all its element's atoms, and its marks are the means around their 10% and 90% points. Its count includes its share of the bonds, so a formally empty shell has one too.", "Energies are from the Fermi level, and states are counted down to −12 eV, or −17 for Th 6d and C 2p. A shell may have gaps between its marks, so its centre is a mean and needn't be a level. Weight in a distant band can pull a mark far out, and the centre too.", "Densities of states are of both spins, and are converged to about 5%, except beside narrow peaks and in dips. Those at the Fermi level are averaged over about 0.1 eV, so beside a steep edge they take in its tail.", "The rest of the states lies in shells that aren't named, such as most elements' outer s, or in no orbital, as between the atoms. Most metals' empty p shells aren't projected on, so their neighbours' counts and shares take in part of that weight.", "The d shell of Th is wide enough to take in part of the neighbours' states, so its weight in the filled states and at the Fermi level can be too high.", "The f shell of Th is empty in the free atom, so its count is mixed in from other states, and its weight in the filled states and at the Fermi level depends much on the projection.", "These states are calculated without spin–orbit coupling, which would split Au 5d, Th 5f and Th 6d."], "values": {"filled_shells": {"Th 6d": {"electrons_per_atom": 2.7, "centre_eV": -1.99, "lower_mark_eV": null, "upper_mark_eV": -0.3}, "Th 5f": {"electrons_per_atom": 0.5, "centre_eV": -1.66, "lower_mark_eV": -5.4, "upper_mark_eV": -0.2}, "Au 5d": {"electrons_per_atom": 9.4, "centre_eV": -5.18, "lower_mark_eV": -5.4, "upper_mark_eV": -4.7}, "C 2p": {"electrons_per_atom": 3.0, "centre_eV": -2.4, "lower_mark_eV": -3.6, "upper_mark_eV": -1.0}}, "states_at_the_fermi_level_per_eV_per_atom": 0.74, "mean_states_per_eV_per_atom_in_ranges_from_the_fermi_level": {"−1.5 to 0 eV": 0.85, "−0.3 to 0 eV": 0.99, "0 to 0.3 eV": 0.67, "0 to 1.5 eV": 0.94}, "shares_at_the_fermi_level_percent": {"Th 6d": 59, "Th 5f": 19, "C 2p": 5, "Au 5d": 2, "the rest": 14}, "states_at_the_fermi_level_per_eV_per_atom_of_its_element": {"Th 6d": 0.73, "Th 5f": 0.24, "Au 5d": 0.073, "C 2p": 0.19}}, "structure": {"cell": {"a": 3.806, "b": 12.707, "c": 10.221}, "sites": [["Th", "4c", 0, 0.0561, 0.25], ["Th", "8f", 0, 0.3701, 0.0515], ["Au", "4c", 0, 0.7533, 0.25], ["C", "4a", 0, 0, 0]], "relaxed_in": "r²SCAN", "starting_structure": "a calculated one from the Open Quantum Materials Database"}, "ground_state": {"method": "r²SCAN", "program": "our DFT code", "energy_above_hull_meV_per_atom": 0, "magnetic_order": "none"}, "notes_on_the_results": {"notes": ["Part of Th 6d lies far down, among the s bands, which pull its lower mark down to −6.0 eV, so that isn't given as a value.", "Within 1.5 eV of the Fermi level the density of states, per eV and atom and averaged over about 0.1 eV, is highest (1.42) at the upper end of that range. Within 1.5 eV of the Fermi level it is lowest (0.65) at −0.80 eV."]}, "run_times": {"this_property": ["Our DFT code, r²SCAN single point with density of states (10 atoms, 400 k-points, 2,268-point k-mesh for the density of states): 73 s on 16 vCPUs (Intel Xeon)."]}}